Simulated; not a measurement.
{"formula": "Y5Ru2In2", "space_group": "Cmce", "property": "Bader charges", "method": {"name": "r²SCAN, with Bader's analysis of the density", "program": "our DFT code", "known_error": "In our tests on over 100 crystals, our DFT code's and VASP's mean charges of an element differed by 0.01 e in the median, and by about 0.3 e at most, in perchlorates, where our DFT code's match a calculation with all the electrons."}, "notes": ["Sites are numbered by element in the order of the structure's list, and are given only where an element's atoms differ by 0.05 e or more.", "A Bader charge is not an oxidation state: in a salt it's usually smaller, and in an alloy it also counts how the atoms share the space.", "Our own script averages the atoms' charges, and gives any maximum of the density on a bond between two like atoms of a non-metal or metalloid to those atoms.", "Electrons between the atoms, as in an electride, count as an atom's unless the density has a maximum there."], "structure": {"cell": {"a": 16.473, "b": 7.459, "c": 7.531}, "sites": [["Y", "4a", 0, 0, 0], ["Y", "16g", 0.12, 0.1847, 0.3178], ["Ru", "8f", 0, 0.1135, 0.6183], ["In", "8d", 0.2255, 0, 0]], "relaxed_in": "r²SCAN", "starting_structure": "a calculated one from the Alexandria database"}, "values": {"mean_charges_e": {"Y": 1.47, "Ru": -2.24, "In": -1.42}, "charges_of_unlike_sites_e": {"Y1": 1.36, "Y2": 1.49}, "mean_basin_volumes_Å3": {"Y": 17.8, "Ru": 31.4, "In": 39.7}}, "ground_state": {"method": "r²SCAN", "program": "our DFT code", "energy_above_hull_meV_per_atom": 86, "magnetic_order": "none"}, "run_times": {"this_property": ["Our DFT code, r²SCAN single point with Bader charges (18 atoms, 200 k-points): 34 s on 16 vCPUs (Intel Xeon)."]}}